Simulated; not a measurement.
{"material": "amorphous Si₀.₆Mg₀.₄O₁.₁₆N₀.₂₉ on monolayer MoS₂", "family": "amorphous insulators on monolayer channels", "design": {"channel": "MoS2", "host": "Si", "guest": "Mg", "share": 0.4, "nitrogen": 0.2}, "what": "one periodic stack of amorphous Si₀.₆Mg₀.₄O₁.₁₆N₀.₂₉ and monolayer MoS₂, with two interfaces", "formula": "Mg22Mo12H8N16O68S24Si33", "method": "A stack is periodic, with one perfect trigonal prismatic sheet of 12 formula units between the two faces of a film of the insulator. The film was melted and quenched alone by the learned potential PET-MAD, with every mass set to 25 u, and four hydrogens on each face, which extra anions balance (two H₂O in an oxide). Restraints kept it within 21 Å, the anions apart, and each hydrogen on an anion near its face. That potential, with D3's dispersion, laid the sheet on the film and set the stack's height. Then r²SCAN+rVV10 relaxed its atoms for up to about eight steps at Γ, and r²SCAN at one other k-point lined up the sheet and the film's middle by the potentials at their atoms. The insulator's edges are medians over 6 cells of the glass alone, which PET-MAD quenched and r²SCAN relaxed. They are from PBE0 with 1/ε∞ of exact exchange, in one snapshot of PET-MAD's zero-point and 300 K vibrations. The sheet is cut from the 2H crystal, as r²SCAN+rVV10 relaxes that. Its edges are the free sheet's in HSE06, each moved as spin–orbit coupling moves r²SCAN's. The code is our DFT code, but for the crystal, the spin–orbit shifts and the glass's ε∞, which are VASP's.", "check_against_measurements": {"summary": "This method failed its check, against 20 barriers for holes by photoemission on MoS₂ and WS₂ of one or more layers. A change of insulator was 1.31 eV off (root mean square), where 0.5 was allowed and predicting no change gives 1.28. The values were 1.0 eV off, and the worst, one each of TiO₂ and ZnO, 2.5 eV. Three changes of channel on silica were 0.95 eV off, against 0.57. Six conduction edges by internal photoemission were from 0.4 eV too low to 1.4 eV too high. These figures are from before hydrogen was tethered to the anions in the melt. The channel's gap, which the barrier for electrons subtracts, is unchecked, as are the density, the permittivity and the bonds.", "properties": {}}, "caveats": ["The barriers rest on the dipoles of the film's faces, which the potential and the assumed amount of hydrogen set, and the standard errors leave that out. The potential feels no long-range field, and nothing keeps a film unpolarised. So a stack's barriers are for the film's middle, between faces whose own can differ by 2 eV. An insulator that is grown on a sheet may meet it quite differently, and its screening of the sheet's gap isn't included.", "A stack has a gap if r²SCAN gives it over 0.3 eV at its one k-point. The others are averaged in, and the mean is unsound if they are the majority.", "By our own rule, a cell is partly crystallised if its cations' strongest Bragg peak is over half a perfect crystal's. Glassy ones have 0.15 to 0.4 of it, and some lie between.", "The hybrid's gaps of these glasses can miss those of real films by about 2 eV either way. Silica's is 9.9 eV against a measured 8.9 (Afanas'ev and Stesmans, 2000).", "The quick quench leaves defects in some films, such as molecules of water, or silicon with under four anions."], "against_photoemission": "This very pair wasn't compared. In the check's SiO₂ on monolayer MoS₂, the insulator's conduction edge over the channel's valence edge is 1.41 eV above one group's measured value. In the check's SiO₂ on multilayer MoS₂, the insulator's conduction edge over the channel's valence edge is 0.97 eV above one group's measured value. Nitrogen moves the valence edge, and this design may miss by another amount.", "this_stack": {"electron_barrier_ev": 2.19, "hole_barrier_ev": 2.157, "r2scan_gap_at_one_k_point_ev": 1.806}, "mean_of_all_stacks": {"electron_barrier_ev": 2.401, "hole_barrier_ev": 1.954, "percent_with_a_gap": 93.75}, "partly_crystallised": false, "strongest_bragg_peak_of_the_cations": 0.199, "closest_pair_across_without_hydrogen": {"atoms": "S–O", "angstrom": 3.0}, "hydrogens_on_no_anion": 0, "oxygens_with_two_or_more_hydrogens": 0, "silicons_with_under_four_anions": 0, "quench_ps": 14.1, "structure_from_learned_potential": {"lattice_angstrom": [[11.0, 0.0, 0.0], [-5.5, 9.526, 0.0], [0.0, 0.0, 26.524]], "sites_fractional": [["Mo", 0.1739, 0.6742, 0.0658], ["S", 0.8419, 0.3424, 0.0071], ["S", 0.8421, 0.3424, 0.1245], ["Mo", 0.3405, 0.0076, 0.0663], ["S", 0.008, 0.6743, 0.0072], ["S", 0.0082, 0.675, 0.1244], ["Mo", 0.1745, 0.1747, 0.066], ["S", 0.8416, 0.841, 0.0069], ["S", 0.8418, 0.8417, 0.1238], ["Mo", 0.3401, 0.5073, 0.0657], ["S", 0.0089, 0.1753, 0.007], ["S", 0.0074, 0.1748, 0.1243], ["Mo", 0.5065, 0.8411, 0.0654], ["S", 0.1743, 0.5079, 0.0071], ["S", 0.174, 0.5079, 0.1243], ["Mo", 0.5076, 0.3413, 0.0663], ["S", 0.1752, 0.0086, 0.0074], ["S", 0.1738, 0.008, 0.1247], ["Mo", 0.6745, 0.6745, 0.0657], ["S", 0.3412, 0.341, 0.0074], ["S", 0.3406, 0.3422, 0.1245], ["Mo", 0.8423, 0.0084, 0.0653], ["S", 0.5072, 0.674, 0.0071], ["S", 0.5065, 0.6747, 0.1239], ["Mo", 0.6758, 0.1773, 0.0657], ["S", 0.3399, 0.8413, 0.0072], ["S", 0.3407, 0.8408, 0.1246], ["Mo", 0.8422, 0.5082, 0.0659], ["S", 0.5084, 0.1746, 0.0084], ["S", 0.5082, 0.175, 0.1248], ["Mo", 0.0086, 0.8412, 0.0656], ["S", 0.6746, 0.5074, 0.0075], ["S", 0.6756, 0.5089, 0.1245], ["Mo", 0.0077, 0.3414, 0.0657], ["S", 0.6745, 0.009, 0.007], ["S", 0.6746, 0.0105, 0.1226], ["N", 0.1333, 0.3201, 0.8481], ["Mg", 0.4623, 0.8178, 0.3952], ["Mg", 0.5023, 0.5888, 0.4628], ["O", 0.3491, 0.7195, 0.458], ["O", 0.9427, 0.9581, 0.7774], ["N", 0.4292, 0.3845, 0.4213], ["O", 0.8395, 0.7849, 0.5855], ["Si", 0.3481, 0.1687, 0.2837], ["Si", 0.8903, 0.7159, 0.3715], ["Si", 0.0195, 0.359, 0.6107], ["Si", 0.8816, 0.1126, 0.5374], ["N", 0.4247, 0.9684, 0.5011], ["Si", 0.4353, 0.1861, 0.6487], ["O", 0.8212, 0.422, 0.7897], ["O", 0.6029, 0.2695, 0.6394], ["O", 0.5606, 0.1234, 0.345], ["Si", 0.7487, 0.3668, 0.6079], ["Si", 0.7881, 0.9648, 0.7545], ["Si", 0.2266, 0.2544, 0.6248], ["O", 0.6306, 0.0047, 0.4143], ["O", 0.5686, 0.8087, 0.5096], ["O", 0.3287, 0.7376, 0.5603], ["N", 0.9748, 0.8725, 0.252], ["O", 0.0988, 0.5335, 0.6115], ["Si", 0.2072, 0.5601, 0.4517], ["Si", 0.6211, 0.4345, 0.5241], ["O", 0.2041, 0.8157, 0.2599], ["O", 0.6846, 0.7979, 0.734], ["Mg", 0.9938, 0.0659, 0.3626], ["Si", 0.695, 0.7488, 0.3655], ["O", 0.2719, 0.4822, 0.4905], ["Si", 0.6558, 0.3479, 0.7735], ["O", 0.6446, 0.7844, 0.3135], ["O", 0.1973, 0.5237, 0.3944], ["Si", 0.0262, 0.6745, 0.4616], ["O", 0.037, 0.7773, 0.3374], ["Si", 0.4262, 0.8164, 0.5112], ["Mg", 0.6575, 0.4478, 0.4132], ["O", 0.4733, 0.2868, 0.5086], ["Si", 0.335, 0.8106, 0.288], ["Mg", 0.4472, 0.4434, 0.7136], ["N", 0.869, 0.8591, 0.3836], ["O", 0.9912, 0.6763, 0.8134], ["O", 0.3364, 0.4818, 0.7767], ["O", 0.3353, 0.8362, 0.3484], ["O", 0.4922, 0.068, 0.8367], ["N", 0.715, 0.6001, 0.3552], ["Mg", 0.1123, 0.1409, 0.8206], ["O", 0.2646, 0.2064, 0.2424], ["Mg", 0.7961, 0.6174, 0.7059], ["O", 0.6304, 0.4503, 0.7343], ["O", 0.5839, 0.8665, 0.649], ["O", 0.3925, 0.0616, 0.6902], ["O", 0.0834, 0.2695, 0.7563], ["O", 0.4284, 0.6305, 0.6918], ["O", 0.4229, 0.286, 0.328], ["O", 0.4128, 0.1972, 0.9036], ["Si", 0.6732, 0.1577, 0.3912], ["Si", 0.3323, 0.3408, 0.367], ["Mg", 0.3746, 0.742, 0.6312], ["N", 0.8609, 0.0615, 0.6998], ["O", 0.3707, 0.4778, 0.3334], ["Mg", 0.9478, 0.8612, 0.5218], ["O", 0.5266, 0.542, 0.2383], ["O", 0.4197, 0.9059, 0.7596], ["N", 0.0263, 0.2909, 0.5458], ["O", 0.7707, 0.145, 0.5074], ["O", 0.6571, 0.6525, 0.6568], ["Mg", 0.0682, 0.6699, 0.659], ["N", 0.0993, 0.2875, 0.6499], ["O", 0.3706, 0.0885, 0.5976], ["O", 0.5466, 0.3231, 0.8192], ["Si", 0.9783, 0.5522, 0.7751], ["O", 0.1643, 0.9017, 0.7442], ["Si", 0.276, 0.9587, 0.4796], ["Mg", 0.2334, 0.9225, 0.3768], ["O", 0.1144, 0.0925, 0.706], ["O", 0.6803, 0.8585, 0.2162], ["Si", 0.8816, 0.2282, 0.307], ["O", 0.6578, 0.5409, 0.4776], ["O", 0.1753, 0.2167, 0.3723], ["O", 0.7387, 0.1842, 0.2708], ["O", 0.3286, 0.6654, 0.2758], ["O", 0.2083, 0.225, 0.4885], ["O", 0.9076, 0.6198, 0.416], ["O", 0.0188, 0.3697, 0.2948], ["O", 0.6658, 0.2666, 0.4317], ["Mg", 0.549, 0.4983, 0.3056], ["N", 0.0642, 0.5471, 0.4814], ["Si", 0.7296, 0.6318, 0.6049], ["Si", 0.3558, 0.252, 0.4627], ["O", 0.803, 0.5395, 0.6273], ["O", 0.8288, 0.2321, 0.3661], ["Mg", 0.8176, 0.9135, 0.269], ["N", 0.6962, 0.0064, 0.7915], ["Mg", 0.3184, 0.6707, 0.7454], ["Mg", 0.9172, 0.9476, 0.6346], ["Si", 0.1525, 0.4062, 0.7951], ["Mg", 0.2018, 0.4968, 0.3215], ["N", 0.8494, 0.2986, 0.6242], ["N", 0.1256, 0.5365, 0.7774], ["Si", 0.4236, 0.1719, 0.8436], ["Si", 0.2064, 0.9837, 0.5867], ["N", 0.1638, 0.8274, 0.4428], ["O", 0.5892, 0.7384, 0.4111], ["O", 0.3217, 0.097, 0.4413], ["Si", 0.593, 0.7486, 0.6825], ["Si", 0.5738, 0.1026, 0.2845], ["O", 0.9669, 0.6971, 0.5148], ["Mg", 0.1191, 0.6655, 0.554], ["O", 0.4779, 0.1603, 0.2582], ["Si", 0.0314, 0.1852, 0.7035], ["O", 0.9346, 0.8237, 0.6903], ["O", 0.9569, 0.5913, 0.7177], ["Si", 0.038, 0.936, 0.7313], ["O", 0.8405, 0.0429, 0.5922], ["Si", 0.3097, 0.9178, 0.7205], ["O", 0.227, 0.0209, 0.3111], ["O", 0.2732, 0.1205, 0.8192], ["O", 0.8988, 0.0036, 0.4996], ["O", 0.4912, 0.9363, 0.2684], ["Si", 0.1926, 0.3368, 0.5238], ["Mg", 0.5959, 0.1644, 0.5013], ["O", 0.6007, 0.5224, 0.5704], ["Mg", 0.7142, 0.9285, 0.4616], ["Mg", 0.5186, 0.7156, 0.2523], ["Si", 0.0986, 0.8651, 0.2833], ["O", 0.1357, 0.8242, 0.6065], ["Mg", 0.8907, 0.3606, 0.5041], ["O", 0.282, 0.3535, 0.5745], ["O", 0.1784, 0.974, 0.5259], ["O", 0.6148, 0.19, 0.7536], ["Mg", 0.7426, 0.0834, 0.6456], ["Si", 0.5712, 0.046, 0.7878], ["O", 0.2669, 0.7734, 0.6876], ["O", 0.1311, 0.0761, 0.6066], ["O", 0.8983, 0.0891, 0.3061], ["N", 0.3666, 0.2896, 0.6604], ["N", 0.7248, 0.3681, 0.5434], ["H", 0.3167, 0.2918, 0.2231], ["H", 0.6744, 0.927, 0.1957], ["H", 0.5839, 0.5504, 0.2097], ["H", 0.9947, 0.8942, 0.2147], ["H", 0.1459, 0.361, 0.883], ["H", 0.3818, 0.4754, 0.807], ["H", 0.0823, 0.7588, 0.8151], ["H", 0.4986, 0.2296, 0.9221]]}, "structure_after_r2scan": {"lattice_angstrom": [[11.0, 0.0, 0.0], [-5.5, 9.526, 0.0], [0.0, 0.0, 26.524]], "sites_fractional": [["Mo", 0.1847, 0.6989, 0.0666], ["S", 0.8518, 0.3663, 0.0077], ["S", 0.8523, 0.3663, 0.1258], ["Mo", 0.3512, 0.0319, 0.0668], ["S", 0.018, 0.6984, 0.0076], ["S", 0.0186, 0.6993, 0.1256], ["Mo", 0.1845, 0.1983, 0.0666], ["S", 0.8512, 0.8654, 0.0074], ["S", 0.8518, 0.8656, 0.1249], ["Mo", 0.3504, 0.5315, 0.0662], ["S", 0.0184, 0.199, 0.0077], ["S", 0.0178, 0.1984, 0.1256], ["Mo", 0.5175, 0.8655, 0.0663], ["S", 0.184, 0.5319, 0.0075], ["S", 0.1846, 0.5321, 0.1255], ["Mo", 0.5177, 0.3659, 0.067], ["S", 0.1851, 0.0321, 0.0076], ["S", 0.1843, 0.0315, 0.1256], ["Mo", 0.6844, 0.6992, 0.0665], ["S", 0.3511, 0.3647, 0.0076], ["S", 0.3504, 0.3655, 0.1254], ["Mo", 0.8516, 0.0322, 0.0664], ["S", 0.5176, 0.6988, 0.0074], ["S", 0.5158, 0.6977, 0.1248], ["Mo", 0.6858, 0.2004, 0.0668], ["S", 0.3509, 0.8658, 0.0076], ["S", 0.3513, 0.8652, 0.1257], ["Mo", 0.8518, 0.5325, 0.0668], ["S", 0.5193, 0.1996, 0.009], ["S", 0.5182, 0.1992, 0.1258], ["Mo", 0.0182, 0.8654, 0.0663], ["S", 0.6846, 0.532, 0.008], ["S", 0.685, 0.533, 0.1255], ["Mo", 0.0179, 0.3655, 0.0667], ["S", 0.6848, 0.033, 0.0076], ["S", 0.6849, 0.0336, 0.1245], ["N", 0.1249, 0.3091, 0.8484], ["Mg", 0.4619, 0.8114, 0.394], ["Mg", 0.5034, 0.5868, 0.463], ["O", 0.3472, 0.7141, 0.4572], ["O", 0.9391, 0.9497, 0.777], ["N", 0.4283, 0.3809, 0.4209], ["O", 0.8374, 0.7784, 0.5848], ["Si", 0.3456, 0.1652, 0.2834], ["Si", 0.8896, 0.7107, 0.3707], ["Si", 0.0163, 0.3524, 0.6107], ["Si", 0.8801, 0.1069, 0.5376], ["N", 0.4223, 0.9626, 0.5004], ["Si", 0.4329, 0.18, 0.6487], ["O", 0.8173, 0.414, 0.7905], ["O", 0.6005, 0.2647, 0.6398], ["O", 0.5584, 0.122, 0.3447], ["Si", 0.7461, 0.3603, 0.608], ["Si", 0.7848, 0.9568, 0.7543], ["Si", 0.2238, 0.2477, 0.625], ["O", 0.6279, 0.0005, 0.4131], ["O", 0.5657, 0.8028, 0.509], ["O", 0.3251, 0.7307, 0.5594], ["N", 0.9716, 0.8647, 0.251], ["O", 0.0955, 0.5269, 0.6113], ["Si", 0.2059, 0.5538, 0.4513], ["Si", 0.6194, 0.4291, 0.5241], ["O", 0.2041, 0.812, 0.259], ["O", 0.6815, 0.7901, 0.734], ["Mg", 0.9949, 0.0624, 0.3615], ["Si", 0.6957, 0.746, 0.3649], ["O", 0.2699, 0.4775, 0.4911], ["Si", 0.652, 0.34, 0.7746], ["O", 0.6448, 0.7833, 0.3131], ["O", 0.1989, 0.5166, 0.394], ["Si", 0.0244, 0.6685, 0.461], ["O", 0.0367, 0.771, 0.3363], ["Si", 0.4229, 0.8102, 0.5105], ["Mg", 0.6572, 0.4446, 0.4132], ["O", 0.4712, 0.283, 0.5081], ["Si", 0.3347, 0.8069, 0.2872], ["Mg", 0.4407, 0.4337, 0.715], ["N", 0.8707, 0.8553, 0.3817], ["O", 0.9869, 0.6679, 0.8139], ["O", 0.3301, 0.4719, 0.7776], ["O", 0.3338, 0.8307, 0.3476], ["O", 0.4879, 0.0581, 0.8366], ["N", 0.7142, 0.5964, 0.3547], ["Mg", 0.109, 0.1333, 0.8191], ["O", 0.2627, 0.2046, 0.2424], ["Mg", 0.7909, 0.6097, 0.7067], ["O", 0.6252, 0.4418, 0.7355], ["O", 0.5793, 0.8578, 0.6494], ["O", 0.3904, 0.0525, 0.6891], ["O", 0.0792, 0.2605, 0.7564], ["O", 0.4252, 0.6201, 0.6926], ["O", 0.4217, 0.2818, 0.3277], ["O", 0.3979, 0.1771, 0.9031], ["Si", 0.6716, 0.1542, 0.3906], ["Si", 0.3328, 0.3393, 0.3664], ["Mg", 0.3701, 0.7336, 0.6305], ["N", 0.8569, 0.0528, 0.6996], ["O", 0.3727, 0.4758, 0.3322], ["Mg", 0.9458, 0.8545, 0.5208], ["O", 0.5316, 0.5416, 0.2374], ["O", 0.4169, 0.8988, 0.7592], ["N", 0.0236, 0.2848, 0.5458], ["O", 0.7678, 0.1367, 0.5068], ["O", 0.6561, 0.6474, 0.6567], ["Mg", 0.0629, 0.664, 0.6592], ["N", 0.0957, 0.2801, 0.6499], ["O", 0.3693, 0.0846, 0.597], ["O", 0.546, 0.3147, 0.8215], ["Si", 0.974, 0.5442, 0.7753], ["O", 0.1612, 0.8936, 0.7433], ["Si", 0.2737, 0.954, 0.4792], ["Mg", 0.2304, 0.916, 0.376], ["O", 0.1107, 0.0849, 0.7059], ["O", 0.68, 0.8618, 0.2153], ["Si", 0.8804, 0.2255, 0.3064], ["O", 0.6578, 0.5366, 0.4778], ["O", 0.175, 0.216, 0.371], ["O", 0.737, 0.183, 0.2705], ["O", 0.3299, 0.6627, 0.2747], ["O", 0.2065, 0.2207, 0.4881], ["O", 0.9061, 0.6144, 0.4153], ["O", 0.0171, 0.3679, 0.294], ["O", 0.6659, 0.2624, 0.4319], ["Mg", 0.5509, 0.4938, 0.3047], ["N", 0.0622, 0.5408, 0.4803], ["Si", 0.728, 0.6257, 0.6049], ["Si", 0.3539, 0.2479, 0.4622], ["O", 0.8015, 0.5338, 0.6273], ["O", 0.8268, 0.2285, 0.3653], ["Mg", 0.8175, 0.9109, 0.2684], ["N", 0.693, 0.9982, 0.7919], ["Mg", 0.3135, 0.6614, 0.7454], ["Mg", 0.9131, 0.9399, 0.6342], ["Si", 0.1462, 0.3969, 0.7955], ["Mg", 0.2021, 0.4928, 0.3206], ["N", 0.8462, 0.2916, 0.624], ["N", 0.1206, 0.5278, 0.7775], ["Si", 0.4193, 0.1618, 0.8431], ["Si", 0.205, 0.9787, 0.5865], ["N", 0.16, 0.8234, 0.4423], ["O", 0.59, 0.7343, 0.4107], ["O", 0.3201, 0.0929, 0.4411], ["Si", 0.589, 0.7402, 0.6828], ["Si", 0.572, 0.101, 0.2843], ["O", 0.9658, 0.6904, 0.5145], ["Mg", 0.1156, 0.6589, 0.554], ["O", 0.4759, 0.158, 0.2575], ["Si", 0.0273, 0.1773, 0.7033], ["O", 0.9318, 0.816, 0.6897], ["O", 0.9516, 0.5833, 0.7181], ["Si", 0.035, 0.9282, 0.7309], ["O", 0.8374, 0.0369, 0.5923], ["Si", 0.3067, 0.9096, 0.7199], ["O", 0.2246, 0.0162, 0.3101], ["O", 0.2728, 0.1162, 0.8162], ["O", 0.8976, 0.9982, 0.4997], ["O", 0.4901, 0.935, 0.2681], ["Si", 0.1903, 0.3314, 0.5239], ["Mg", 0.5928, 0.1593, 0.5013], ["O", 0.5982, 0.516, 0.5706], ["Mg", 0.7122, 0.9312, 0.4628], ["Mg", 0.5205, 0.713, 0.2517], ["Si", 0.0973, 0.8598, 0.2823], ["O", 0.1348, 0.8194, 0.6065], ["Mg", 0.8869, 0.3543, 0.5031], ["O", 0.2795, 0.3477, 0.5747], ["O", 0.1764, 0.9688, 0.5256], ["O", 0.6101, 0.1824, 0.7538], ["Mg", 0.7385, 0.0765, 0.6457], ["Si", 0.5674, 0.0376, 0.7876], ["O", 0.2631, 0.7639, 0.6876], ["O", 0.1287, 0.0702, 0.6063], ["O", 0.8978, 0.0869, 0.3053], ["N", 0.3629, 0.282, 0.6608], ["N", 0.7221, 0.3618, 0.5434], ["H", 0.3146, 0.2923, 0.2244], ["H", 0.6707, 0.9366, 0.2007], ["H", 0.5921, 0.5505, 0.2097], ["H", 0.9912, 0.8847, 0.2136], ["H", 0.1356, 0.3495, 0.8833], ["H", 0.3751, 0.4666, 0.8083], ["H", 0.0789, 0.7478, 0.8183], ["H", 0.4769, 0.1975, 0.9243]]}, "definitions": "The barrier for holes is the channel's valence edge less the insulator's, and that for electrons is the insulator's conduction edge less the channel's. By our own rule, the glass's valence edge passes over one filled level for every 20 anions, which in oxides usually puts it 0.2 to 0.7 eV under the highest, and with nitrogen can put it further. Its conduction edge passes over up to as many empty levels that are spread over fewer than ten atoms.", "run_times": ["r²SCAN and HSE06 on the channel in our DFT code, 2 runs (3 to 12 atoms): 8 to 30 s each on 16 vCPUs (AMD EPYC, Intel Xeon).", "melt, quench and vibrations of the glass with PET-MAD, 6 runs (123 atoms): 1,501 to 3,233 s each on 4 vCPUs (AMD EPYC, Intel Xeon).", "r²SCAN relaxation of the glass in our DFT code, 6 runs (123 atoms): 155 to 397 s each on 16 vCPUs (AMD EPYC).", "levels of the glass in our DFT code, once with HSE06 and twice with dielectric-dependent PBE0, 6 runs (123 atoms): 202 to 464 s each on 16 vCPUs (AMD EPYC, Intel Xeon).", "melt and quench of the film with PET-MAD, 16 runs (147 atoms): 1,793 to 3,289 s each on 4 vCPUs (AMD EPYC).", "relaxation of the sheet on the film with PET-MAD and D3, 16 runs (183 atoms): 281 to 865 s each on 4 vCPUs (AMD EPYC, Intel Xeon).", "r²SCAN+rVV10 relaxation of the stack in our DFT code, 16 runs (183 atoms): 48 to 114 s each on 16 vCPUs (AMD EPYC)."]}